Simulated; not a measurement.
{"formula": "Sc5Al2", "space_group": "R-3m", "property": "magnetic ground state among collinear orders", "method": {"name": "r²SCAN", "program": "dft", "known_error": "On metals with no moment on V to Ni or in an f shell in our tests, it told rightly whether a magnet has a net moment or is an antiferromagnet in 4 of 7, gave moments to 7 of 18 that have no magnetic order, and made weak magnets' moments several times too large. Its competing phases and elements may have used any of our builds. Put on one zero, their energies agreed within 0.13 meV per atom in nine of ten, but about one magnetic run in fifty ended in another state."}, "structure": {"cell": {"a": 4.905, "c": 21.677}, "sites": [["Sc", "3a", 0, 0, 0], ["Sc", "6c", 0, 0, 0.1512], ["Sc", "6c", 0, 0, 0.4215], ["Al", "6c", 0, 0, 0.2825]], "relaxed_in": "r²SCAN", "starting_structure": "a calculated one from the Alexandria database"}, "values": {"magnetic_order": "none", "kind_of_order_is_decided_in_this_method": true, "net_moment_μB_per_formula_unit": 0.0}, "ground_state": {"method": "r²SCAN", "program": "dft", "energy_above_hull_meV_per_atom": 62}, "notes_on_the_results": {"notes": ["No lower state came from starting with parallel or opposed spins."]}}